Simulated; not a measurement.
{"formula": "CsPmSnS3", "space_group": "P2_1/m", "property": "refractive index and optical absorption", "method": {"name": "r²SCAN+rVV10 by independent particles, moved to HSE06's gap, without excitons, local fields, phonons or spin–orbit coupling", "program": "our DFT code", "known_error": "We have no test with 4f electrons held in the core, and in our tests on 54 other crystals with direct gaps over 1.2 eV, it missed the refractive index measured below the gap by 3% on average."}, "notes": ["The 4f electrons of Pm are held in the core, so every transition from or to them is missing, and the real crystal can absorb light below these onsets.", "The onsets share the error of HSE06's gap. In our tests on six semiconductors with 4f electrons in the core, HSE06's gap was narrower than the measured one, mostly an edge of absorption, by 0.35 eV on average and by up to 0.6.", "The remaining notes are on the crystal's structure and ground state.", "Pm is calculated as trivalent, with its 4f electrons held in the core, so their moment and levels are left out. Its PAW file is pslibrary's, regenerated with an added f projector that was set by agreement with VASP.", "The gap in r²SCAN+rVV10 is typically 20 to 30% too narrow, by our tests.", "The ground state's values with spin–orbit coupling are our DFT code's without it, plus the changes that VASP finds in r²SCAN, since our DFT code can't add it with our PAW files that hold 4f electrons in the core."], "caution": "Some of these results are doubtful; see the notes after them.", "structure": {"cell": {"a": 8.838, "b": 4.096, "c": 11.434, "beta": 109.34}, "sites": [["Cs", "2e", 0.2315, 0.25, 0.2662], ["Pm", "2e", 0.6402, 0.25, 0.1488], ["Sn", "2e", 0.1455, 0.25, 0.5636], ["S", "2e", 0.1211, 0.25, 0.7764], ["S", "2e", 0.5881, 0.25, 0.8967], ["S", "2e", 0.6567, 0.25, 0.4045]], "relaxed_in": "r²SCAN+rVV10", "starting_structure": "a calculated one from the Alexandria database"}, "values": {"refractive_index_at_long_wavelengths": 2.41, "electronic_permittivity": 5.82, "refractive_index_at_589_nm": 2.61, "refractive_index_at_589_nm_by_polarisation": {"nearly perpendicular to the bc plane": 2.36, "at 7° from c": 2.39, "along b": 3.07}, "birefringence_at_long_wavelengths": 0.348, "birefringence_at_589_nm": 0.71, "abbe_number": null, "onset_of_direct_absorption_at_1_per_μm_eV": 1.84, "onset_above_band_gap_eV": 0.09, "onset_of_direct_absorption_at_10_per_μm_eV": 2.66, "direct_absorption_at_589_nm_per_μm": 4.7, "efficiency_of_an_ideal_solar_cell_0.5_μm_thick_by_direct_absorption_percent": 24.0}, "ground_state": {"method": "r²SCAN+rVV10", "program": "our DFT code", "energy_above_hull_meV_per_atom": 27, "magnetic_order_without_4f_moments": "none"}, "notes_on_the_results": {"notes": ["Every transition is moved up by 0.32 eV, which makes the least direct gap 1.82 eV, as in HSE06. The band gap in HSE06 is 1.75 eV, and without phonons nothing is absorbed between the two.", "The transition across r²SCAN+rVV10's least direct gap, at Γ, is weak: its Kane energy 2|p|²/m is 0.63 eV, as a mean over polarisations. The first transition at that point whose mean Kane energy is 1 eV or more lies 1.48 eV higher.", "Some polarisation reaches 1 per μm at 1.82 eV, and at 2.90 eV all of them do, a spread of 1.09 eV. The first polarisation lies at 35° from a and the last at 10° from c, 84° apart.", "Up to 9 eV, the mean ε₂, smoothed by 0.1 eV, has peaks of 1.1 at 2.0 eV, 5.5 at 2.8 eV, 6.9 at 4.4 eV and 7.2 at 6.7 eV.", "Light of 589 nm lies above the direct gap, so the index there is the real part of a complex one, which we haven't tested and which can change fast with the wavelength. The mean index rises by 0.2270 from 656 to 486 nm, for an Abbe number of 7.1, which doesn't count, since the crystal absorbs at or near those wavelengths.", "Sunlight (AM1.5G) offers 21.0 mA/cm² above the band gap of 1.75 eV, of which a film 500 nm thick on a mirror, with no reflection at its front, absorbs 18.0 by direct transitions. With only the radiative loss of a perfect absorber with that gap, a film's efficiency would be 24.0%."]}, "run_times": {"this_property": ["Our DFT code, HSE06 single point with band energies (12 atoms, 48 k-points, bands at 4 k-points): 2.7 min on 32 vCPUs (Intel Xeon).", "Our DFT code, r²SCAN+rVV10 single point with independent-particle optics (12 atoms, 48 k-points, 24-point k-mesh for the optics, 130 bands, k·p interpolation between the k-points): 1.9 min on 4 vCPUs (Intel Xeon).", "Our DFT code, r²SCAN+rVV10 single point with independent-particle optics (12 atoms, 48 k-points, 1 k-point for the optics, 30 empty bands): 52 s on 4 vCPUs (Intel Xeon).", "Together these used 96 vCPU-minutes."]}}